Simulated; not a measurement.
{"formula": "K3NaFeCl6", "space_group": "C2/c", "property": "orbital make-up of the electronic states", "method": {"name": "r²SCAN+U+rVV10 (U = 2.5 eV on Fe), with Löwdin's projections of the states", "program": "our DFT code", "known_error": "In our tests on eleven compounds of Cr to Ni, VASP's U, which acts on other orbitals than our DFT code's, gave the d states 1 to 9 points more of the valence edge, in one made the lowest empty state another band's, and moved the d states' centre up by up to 0.4 eV and the anion's p down by up to 0.6 in the five where those were compared, while another choice of orbitals often changes a share by 10 to 60% of itself."}, "notes": ["Our DFT code projects the states on free atoms' orbitals, made orthogonal by Löwdin's method, and our own script averages over energy, so counts and shares are approximate.", "A shell's centre is the mean energy of the middle 80% of its filled states, over all its element's atoms, and its marks are the means around their 10% and 90% points. Its count includes its share of the bonds, so a formally empty shell has one too.", "Energies are from the valence-band top, and states are counted down to −12 eV, or −17 for K 3p and Cl 3p. A shell may have gaps between its marks, so its centre is a mean and needn't be a level. Weight in a distant band can pull a mark far out, and the centre too.", "The U lowers the filled states of the shell that it acts on and raises the empty ones, so these figures depend on its size.", "The shares of the highest filled and the lowest empty state are means over any states that are degenerate with them. Those within 0.3 eV can differ, since a flatter band nearby can outweigh that state.", "The rest of the states lies in shells that aren't named, such as most elements' outer s, or in no orbital, as between the atoms. Most metals' empty p shells aren't projected on, so their neighbours' counts and shares take in part of that weight.", "The remaining notes are on the crystal's structure and ground state.", "The crystal's structure is within 0.1 Å of space group R-3c.", "In our tests on five chlorides and bromides, the gap in r²SCAN with a U was up to 1.5 eV too narrow.", "r²SCAN+U+rVV10 can choose the wrong magnetic order, or give one to a crystal that really has none.", "With a U, an order of the d orbitals can distort a crystal far more than it really does."], "caution": "The crystal's structure or ground state is in some doubt; see the notes after the results.", "values": {"filled_shells": {"K 3p": {"electrons_per_atom": 6.0, "centre_eV": -12.3, "lower_mark_eV": -12.4, "upper_mark_eV": -12.2}, "Fe 3d": {"electrons_per_atom": 6.2, "centre_eV": -3.43, "lower_mark_eV": -5.0, "upper_mark_eV": -0.2}, "Cl 3p": {"electrons_per_atom": 5.7, "centre_eV": -2.23, "lower_mark_eV": -3.6, "upper_mark_eV": -1.3}}, "shares_within_0.3_eV_of_the_valence_band_top_percent": {"Fe 3d": 85, "Cl 3p": 13, "the rest": 1}, "shares_within_0.3_eV_of_the_conduction_band_bottom_percent": {"Fe 3d": 93, "Cl 3p": 4, "the rest": 4}, "shares_of_the_highest_filled_state_percent": {"Fe 3d": 85, "Cl 3p": 14, "the rest": 1}, "shares_of_the_lowest_empty_state_percent": {"Fe 3d": 92, "Cl 3p": 4, "the rest": 4}}, "structure": {"cell": {"a": 11.337, "b": 11.904, "c": 8.281, "beta": 93.09}, "sites": [["K", "4e", 0, 0.1283, 0.25], ["K", "8f", 0.1914, 0.4383, 0.3727], ["Na", "4e", 0, 0.7489, 0.25], ["Fe", "4c", 0.25, 0.25, 0], ["Cl", "8f", 0.0661, 0.3555, 0.0464], ["Cl", "8f", 0.1263, 0.083, 0.9188], ["Cl", "8f", 0.2314, 0.314, 0.7084]], "relaxed_in": "r²SCAN+U+rVV10 (U = 2.5 eV on Fe)", "starting_structure": "a measured one from the Crystallography Open Database"}, "ground_state": {"method": "r²SCAN+U+rVV10", "program": "our DFT code", "energy_above_hull_meV_per_atom": 0, "magnetic_order": "antiferromagnetic", "kind_of_order_is_decided_in_this_method": false}, "notes_on_the_results": {"notes": ["The highest energy at which K 3p holds most of the states is −12.19 eV, and the next band begins 7.10 eV above that.", "The remaining notes are on the crystal's structure and ground state.", "The crystal's relaxation began in space group R-3c with 22 atoms in the primitive cell, and didn't keep that symmetry.", "The magnetic order is undecided, since the lowest states are too close to rank with confidence.", "The gap depends on the order: in r²SCAN+U+rVV10 and on the same k-points, another state, with a net moment of 4.0 μB per formula unit, has a gap that is 0.09 eV narrower.", "The electrons with a U may settle in several states, and this is the lowest that a search found in this cell."]}, "run_times": {"this_property": ["Our DFT code, r²SCAN+U+rVV10 single point with density of states (22 atoms, 3×3×3 k-mesh, 7×7×7 k-mesh for the density of states, spin-polarised): 4.7 min on 16 vCPUs (AMD EPYC)."]}}